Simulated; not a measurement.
{"formula": "Ti4SiBi2", "space_group": "I4/mcm", "property": "electric field gradients and quadrupole couplings", "method": {"name": "r²SCAN", "program": "dft", "known_error": "In our tests on 74 crystals, none a known magnet or with a U, 83 quadrupole couplings lay typically 10% from the measured ones, but small ones can be far off, and in four salts with nearly degenerate d orbitals Fe's Mössbauer splittings were mostly 1.6 to 3 times too large."}, "notes": ["The gradients are for atoms at rest. Vzz is the tensor's principal value of largest size. A coupling is the size of eQVzz/h, for the isotope's tabulated quadrupole moment Q (Stone, IAEA, INDC(NDS)-0833, 2021, and for Bi arXiv:2503.19488). The gradients are calculated with harder PAW data than usual, which can change the gradients at elements other than Bi by about a tenth.", "Spin–orbit coupling is left out, which can move the gradients at and beside Bi. In our tests it moved some heavy elements' by next to nothing, and Bi's in Bi₂Se₃ by over half.", "The gradients are those of the magnetic state, whose order, uneven filling of the orbitals or slight distortion can give a site a gradient or an asymmetry that the structure's symmetry forbids. Where it makes a site's atoms differ, the largest is given. An NQR line leaves out the hyperfine field of that order, which would split it."], "caution": "Some of these results are doubtful; see the notes after them.", "values": {"sites": {"Ti": {"Vzz_1e21_V_per_m2": 2.01, "asymmetry": 0.64, "isotope": "49Ti", "quadrupole_coupling_size_MHz": 12.0, "highest_NQR_line_MHz": 2.46}, "Si": {"Vzz_1e21_V_per_m2": 3.17, "asymmetry": 0.0}, "Bi": {"Vzz_1e21_V_per_m2": -11.6, "asymmetry": 0.11, "Vzz_axis": "at right angles to c (towards a neighbouring Ti)", "isotope": "209Bi", "quadrupole_coupling_size_MHz": 119, "highest_NQR_line_MHz": 19.8}}}, "structure": {"cell": {"a": 10.535, "c": 4.922}, "sites": [["Ti", "16k", 0.083, 0.1986, 0], ["Si", "4a", 0, 0, 0.25], ["Bi", "8h", 0.1405, 0.6405, 0]], "relaxed_in": "r²SCAN", "starting_structure": "a guess, made by putting other elements into another crystal's structure, and relaxing or resizing it with learned potentials"}, "ground_state": {"method": "r²SCAN", "program": "dft", "energy_above_hull_meV_per_atom": 0, "magnetic_order": "antiferromagnetic", "kind_of_order_is_decided_in_this_method": false}, "notes_on_the_results": {"notes": ["Among the atoms of Bi, Vzz lies along 2 different directions.", "By Löwdin's projections, Bi's p orbital along the axis of Vzz holds 1.26 electrons, and the two across it 1.26 each on average. These counts move charge from anions to cations, so they compare only between sites with like neighbours, and to about 0.03 electron. In our tests an imbalance of under 0.2 electron followed the gradient poorly.", "At Ti and Si, a coarser mesh of k-points may change the gradient by up to a quarter, or by 0.04 × 10²¹ V/m² where it is small.", "The remaining notes are on the crystal's structure and ground state.", "The magnetic order is undecided, since the lowest states are too close to rank with confidence. DFT often gives a metal weak moments that the real one lacks, so this one's may not be real."]}, "run_times": {"this_property": ["r²SCAN single point with electric field gradients, 2 runs (28 atoms, spin-polarised, 800 eV cutoff): 96 s (90 k-points) and 2.2 min (192 k-points) on 16 vCPUs (AMD EPYC).", "r²SCAN single point (28 atoms, 160 k-points, spin-polarised): 33 s on 16 vCPUs (AMD EPYC).", "Together these used 69 vCPU-minutes."]}}